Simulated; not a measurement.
{"formula": "BaPrTcN4", "space_group": "P2_1/m", "property": "band gap", "method": {"name": "HSE06, without phonons or spin–orbit coupling", "program": "our DFT code", "known_error": "In our tests on six semiconductors with 4f electrons in the core, HSE06's gap was narrower than the measured one, mostly an edge of absorption, by 0.35 eV on average and by up to 0.6."}, "notes": ["HSE06's band edges were sought on its k-mesh, at points where the ground state's bands lie at or near their edges, and where its own levels pointed to a narrower gap. So a place that symmetry doesn't fix is usually taken from those bands, and is only rough.", "Real 4f levels can lie within the gap, and absorb light below it.", "Coordinates of k are in the reciprocal axes of the conventional cell.", "The remaining notes are on the crystal's structure and ground state.", "Pr is calculated as trivalent, with its 4f electrons held in the core, so their moment and levels are left out. Its PAW file is pslibrary's, regenerated with an added f projector that was set by agreement with VASP."], "values": {"band_gap_eV": 2.69, "gap_type": "indirect", "valence_top_at": "zone-boundary point k = (0.5, 0, 0)", "conduction_bottom_at": "Γ", "least_direct_gap_eV": 2.73, "least_direct_gap_at": "near k = (0.2, 0, 0)"}, "structure": {"cell": {"a": 6.092, "b": 5.87, "c": 7.465, "beta": 106.82}, "sites": [["Ba", "2e", 0.2161, 0.25, 0.4275], ["Pr", "2e", 0.2833, 0.25, 0.9485], ["Tc", "2e", 0.7414, 0.25, 0.823], ["N", "2e", 0.9213, 0.25, 0.0576], ["N", "2e", 0.9254, 0.25, 0.6719], ["N", "4f", 0.4505, 0.508, 0.2144]], "relaxed_in": "r²SCAN", "starting_structure": "a calculated one from the Alexandria database"}, "ground_state": {"method": "r²SCAN", "program": "our DFT code", "energy_above_hull_meV_per_atom": 0, "band_gap_eV": 2.02, "magnetic_order_without_4f_moments": "none"}, "run_times": {"this_property": ["Our DFT code, HSE06 single point with band energies (14 atoms, 40 k-points, bands at 6 k-points): 2.9 min on 16 vCPUs (Intel Xeon)."]}}